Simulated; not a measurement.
{"title": "On bare α-Fe₂O₃(01-12), one Fe atom takes 2 acac", "sort": "removal by an acid", "process": "A model of a step in thermal atomic layer etching. Materials and reagents are varied systematically, so this pair needn't be a known or workable etch.", "surface": "bare α-Fe₂O₃(01-12). The reacting atom is one of the top Fe atoms, chosen for its low coordination. It starts with 5 O as neighbours.", "notation": "Each energy is that of its equation's right side less the left, so it's negative where energy is released. What isn't in square brackets is a gas. acac is acetylacetonate.", "series": [{"series": "On oxides, a metal atom takes 2 acac", "what_changes": "the surface", "here": "bare α-Fe₂O₃(01-12)"}, {"series": "On bare α-Fe₂O₃(01-12), one Fe atom takes 2 of an anionic ligand", "what_changes": "the ligand", "here": "acac"}, {"series": "On bare α-Fe₂O₃(01-12), one Fe atom takes one acac after another", "what_changes": "their number", "here": 2}], "method": {"slab": "The slab was cut from the crystal, at r²SCAN+rVV10's lattice, as a stoichiometric and nonpolar one whose ending the learned potential PET-MAD chose. Both its sides were relaxed in r²SCAN+rVV10 before its lowest atoms were held. Its ions start in high spin, in an antiferromagnetic order. The searches for lower electronic states keep that order, and no Hubbard U is used. For this record DFT relaxed all but the 50 held atoms of the slab's 150 (Fe₆₀O₉₀), in a periodic cell of 11.36 by 11.91 Å at 86° (1.35 nm²) that is 30 Å high.", "dft": "Plane-wave PAW DFT in our DFT code, with a cutoff of 570 eV (around which the plane waves fade out), the Γ point alone, Gaussian smearing of 0.02 eV and a dipole correction. Each gas is one molecule in a box, at the same cutoff. Structures were converged on r²SCAN+rVV10's own forces, to 0.03 eV/Å unless a doubt says otherwise, by our optimiser, in which a learned potential only chooses the next point. Each energy is then a single point with a search for lower electronic states, magnetic ones included. The values in HSE06-D3(BJ), rev-vdW-DF2, RPBE and ωB97M-V are such single points on r²SCAN+rVV10's structures, and not those methods' own minima or saddles. RPBE has no dispersion term, so can put a state that dispersion binds, as it does a large adsorbed molecule, far too high.", "search": "Each changed surface was searched with the potential PET-MAD-S 1.6, learned from r²SCAN without spin, with D3(BJ) added, in 432 to 480 relaxations from random starts, short hot dynamics, ligands placed anew, hops of anions and hops of protons. That potential was shown Ga in place of Fe. The lowest forms were then annealed and ranked again by a second learned potential, for further starts. Only forms in which every ligand is whole and bonded to the reacting atom, and no other metal atom has moved by over 1.6 Å, were counted. Those counts include a deeper search, from new starts and with more moves of anions, for the surface with 1 acac on its Fe atom and 1 H on its O atoms and the surface with 2 acac on its Fe atom and 2 H on its O atoms. More starts were then made from these states' forms and their relatives' (with other ligands, or more or fewer, on this slab or a like one), and most were first relaxed and ranked with a second learned potential. Such a start led DFT to the given form of [the surface with 2 acac on its Fe atom and 2 H on its O atoms]. This record's counts and times leave out that ranking, and the starts that weren't kept. Molecules' shapes and spins were searched with the learned potential OrbMol-v2. DFT relaxed the lowest one or few of each, and its own lowest is given. A lower form may exist."}, "known_errors": ["This sort missed our check against whether acetylacetone etches oxide powders continuously, a little or not at all, which tests only an order. Over 9 cases, the energy of an atom's whole removal from one flat face in r²SCAN+rVV10 put 7 of 20 like pairs (35%) in the measured order, where the mark was 75% and chance gives 50%. So these energies alone don't tell which oxides an acid etches. No other acid was tested. Split afterwards, 4 of 6 pairs of one valence were right, but only 3 of the other 14. The likely reason is that these energies lack the entropy of the gas that is used up, and so favour a metal that takes more ligands.", "A search with twice the effort and another seed led DFT to a form of one of the changed surfaces over 0.1 eV lower in 11 of 46 repeated cases (by up to 1.33 eV). Those repeats were made without any deeper search. On halides, slabs with 1.5 to 2.1 times the atoms changed 12 cases' energies by 0.076 eV on average (2.1% of their mean size), and by at most 0.22. VASP, on the same structures and where it found the same total moments, changed 26 cases' energies by 0.035 eV on average (1.3% of their mean size), and by at most 0.18. A finer k-mesh changed 24 cases' energies by 0.007 eV on average (0.2% of their mean size), and by at most 0.08.", "With two or more ligands on the atom, one search alone can miss a far lower form. ", "Molecules and crystals passed our check of the changes between like cases, against measured or tabulated enthalpies, which include the vibrations that these energies lack. r²SCAN+rVV10's mean errors, with their shares of the enthalpies' mean size, were 0.17 eV (5%) for 19 sublimations of halides, 0.10 eV (9%) for 13 gaseous dimers and adducts, 0.31 eV (33%) for 9 gas reactions that each exchange two to four F for Cl (half of it from InF₃ alone) and 0.33 eV (35%) for 4 reactions that form gaseous acetylacetonates. In the first two groups its values mostly lie above the enthalpies. On r²SCAN+rVV10's structures the four shares were 4, 8, 50 and 52% in HSE06-D3(BJ); 11, 10, 39 and 46% in rev-vdW-DF2; 43, 42, 41 and 53% in RPBE; 4, 5, 35 and 24% in ωB97M-V.", "Energies are electronic ones, extrapolated to no smearing, with no zero-point, thermal or entropy terms and no spin–orbit coupling. They hold for this slab and coverage, and the slab's size wasn't varied for this case.", "These are differences between minima. No barrier was calculated, nor any decomposition of the ligands, and each gas is the one written molecule, though some would condense or form larger ones."], "values": [{"quantity": "energy to take up the last ligand from its acid", "definition": "[the surface with 1 acac on its Fe atom and 1 H on its O atoms] + Hacac → [the surface with 2 acac on its Fe atom and 2 H on its O atoms]", "eV": {"r²SCAN+rVV10": -1.18, "HSE06-D3(BJ)": -1.21, "rev-vdW-DF2": -0.64, "RPBE": 0.36, "ωB97M-V": -1.53}, "agreement": "The 4 methods with dispersion agree on the sign, and span 0.89 eV, or 75% of r²SCAN+rVV10's value. RPBE, without dispersion, has the opposite sign to r²SCAN+rVV10."}], "notes": ["In the search for the surface with 2 acac on its Fe atom and 2 H on its O atoms, the learned potential met a form 0.84 eV below the given one, in which a ligand was no longer bonded to the reacting atom, and which DFT didn't calculate. That form was passed over, so the state may be metastable.", "With 2 acac, the Fe atom has moved 2.1 Å from its site, and is already partly removed.", "HSE06-D3(BJ)'s values are less sure, since the program warned of the starting surface, the surface with 1 acac on its Fe atom and 1 H on its O atoms and the surface with 2 acac on its Fe atom and 2 H on its O atoms (dispersion reference change).", "D3's coefficients for Fe switch near these structures, by a step of about 0.18 eV for each such atom, so HSE06-D3(BJ)'s values, and any that build on them, are less sure."], "states": {"about": "All of these are r²SCAN+rVV10's, unless a key names another method. An atom's number is its place in the cell, and a bonded neighbour is any atom within about 1.3 times the sum of the covalent radii. Atoms' moments are Hirshfeld's. A slab's gap and edges are those of the whole thin slab at its k-points, surface states and underside included, so they aren't the material's own. The dipole is the whole cell's, and is positive where its positive end is on top. Numbers differ from state to state. Positions are those of the reacting atom, its ligands and their bonded neighbours, or of the atoms around a vacancy, with the vacuum along +z.", "each": [{"state": "the starting surface", "formula": "Fe₆₀O₉₀", "bonded_neighbours_Å": {"Fe35": "O137 1.84, O134 1.89, O103 1.97, O101 1.98, O102 2.18"}, "bonds_that_tie_it_to_the_surface_Å": {"Fe35": [1.84, 1.89, 1.97, 1.98, 2.18]}, "bader_charges_e": {"Fe35": 1.76}, "moments_muB": {"cell": 0.0, "Fe35": -3.85, "sizes on the other Fe": "3.85 to 3.90"}, "gap_eV": {"r²SCAN+rVV10": 1.35, "HSE06-D3(BJ)": 3.24}, "band_edges_from_the_vacuum_eV": {"r²SCAN+rVV10": {"highest_filled": -5.79, "lowest_empty": -4.45}, "HSE06-D3(BJ)": {"highest_filled": -6.78, "lowest_empty": -3.55}}, "dipole_e_Å": 0.01, "positions_Å": "Fe35 8.18 10.28 15.08; O101 9.91 11.05 14.50; O102 9.13 8.40 14.50; O103 7.46 10.23 13.24; O134 6.82 9.03 15.50; O137 7.30 11.84 15.50"}, {"state": "the surface with 1 acac on its Fe atom and 1 H on its O atoms", "formula": "Fe₆₀C₅H₈O₉₂", "other_starts_relaxed_by_dft_lie_higher_by_eV": [0.0, 0.85], "bonded_neighbours_Å": {"Fe35": "O137 1.86, O157 1.93, O101 1.95, O134 2.09, O103 2.13, O102 2.22", "H165": "O134 0.97"}, "bonds_that_tie_it_to_the_surface_Å": {"Fe35": [1.86, 1.95, 2.09, 2.13, 2.22]}, "ligands'_bonds_to_metal_atoms_Å": ["acac: O151–Fe36 1.96, O157–Fe35 1.93"], "rise_from_its_starting_place_Å": 0.18, "bader_charges_e": {"Fe35": 1.85, "O151": -1.24, "O157": -1.24, "sum over the ligands": -0.63}, "moments_muB": {"cell": 0.0, "Fe35": -3.94, "sizes on the other Fe": "3.84 to 3.92"}, "gap_eV": {"r²SCAN+rVV10": 1.24, "HSE06-D3(BJ)": 3.08}, "dipole_e_Å": 0.44}, {"state": "the surface with 2 acac on its Fe atom and 2 H on its O atoms", "formula": "Fe₆₀C₁₀H₁₆O₉₄", "other_starts_relaxed_by_dft_lie_higher_by_eV": [0.18, 0.36, 0.46], "bonded_neighbours_Å": {"Fe35": "O137 1.88, O167 2.00, O101 2.00, O173 2.03, O135 2.06, O153 2.25", "H151": "O134 0.97", "H152": "O133 0.98"}, "bonds_that_tie_it_to_the_surface_Å": {"Fe35": [1.88, 2.0, 2.06]}, "ligands'_bonds_to_metal_atoms_Å": ["acac: O153–Fe33 2.01, O153–Fe35 2.25, O159–Fe38 1.93", "acac: O167–Fe35 2.00, O173–Fe35 2.03"], "rise_from_its_starting_place_Å": 1.19, "bader_charges_e": {"Fe35": 1.87, "O153": -1.27, "O159": -1.24, "O167": -1.22, "O173": -1.24, "sum over the ligands": -1.33}, "moments_muB": {"cell": 0.0, "Fe35": -4.04, "sizes on the other Fe": "3.81 to 3.95"}, "gap_eV": {"r²SCAN+rVV10": 1.23, "HSE06-D3(BJ)": 3.09}, "band_edges_from_the_vacuum_eV": {"r²SCAN+rVV10": {"highest_filled": -4.57, "lowest_empty": -3.34}, "HSE06-D3(BJ)": {"highest_filled": -5.61, "lowest_empty": -2.51}}, "dipole_e_Å": 0.85, "positions_Å": "Fe33 12.02 11.48 15.17; Fe35 9.10 11.74 16.27; Fe38 10.86 14.99 15.29; O101 10.03 11.19 14.59; O133 11.70 9.41 15.64; O134 6.68 9.00 15.64; O135 9.32 13.66 15.55; O137 7.33 11.86 15.61; H151 7.01 9.91 15.71; H152 10.93 9.32 16.23; O153 11.23 12.00 16.95; C154 11.91 12.04 18.05; C155 12.03 10.75 18.80; C156 12.54 13.18 18.51; C157 12.46 14.46 17.93; C158 13.40 15.53 18.41; O159 11.62 14.78 17.05; H160 12.62 10.84 19.70; H161 12.47 10.00 18.14; H162 11.02 10.40 19.05; H163 13.18 13.07 19.38; H164 13.48 15.54 19.50; H165 13.07 16.51 18.05; H166 14.40 15.31 18.01; O167 8.60 12.22 18.15; C168 7.97 11.47 18.95; C169 7.25 12.17 20.06; C170 7.93 10.07 18.87; C171 8.63 9.33 17.92; C172 8.60 7.83 17.95; O173 9.32 9.86 16.98; H174 7.94 12.85 20.57; H175 6.80 11.49 20.78; H176 6.46 12.80 19.62; H177 7.36 9.53 19.62; H178 7.92 7.52 17.15; H179 8.24 7.43 18.89; H180 9.60 7.43 17.74"}, {"state": "Hacac", "formula": "C₅H₈O₂", "bonded_neighbours_Å": {"H1": "O8 1.03"}, "bader_charges_e": {"H1": 0.65, "O8": -1.2}}]}, "run_times": ["r²SCAN+rVV10 relaxation in our DFT code, with the learned potential PET-MAD choosing the steps, 8 runs (150 to 180 atoms): 288 to 1,274 s each on 16 vCPUs (AMD EPYC, AMD EPYC 9755).", "r²SCAN+rVV10 single point in our DFT code, with a search for lower electronic states, 8 runs (150 to 180 atoms): 230 to 1,015 s each on 16 vCPUs (AMD EPYC, Intel Xeon Platinum 8488C).", "search for low forms with the learned potential PET-MAD and D3(BJ), 6 runs (152 to 180 atoms): 1,749 to 4,933 s each on 16 vCPUs (AMD EPYC, Intel Xeon).", "search for low forms with the learned potential PET-MAD and D3(BJ) (150 atoms): 2,858 s on 32 vCPUs (AMD EPYC).", "rev-vdW-DF2 single point in our DFT code, with a search for lower electronic states, 3 runs (150 to 180 atoms): 80 to 261 s each on 16 vCPUs (AMD EPYC, AMD EPYC 9755).", "RPBE single point in our DFT code, with a search for lower electronic states, 3 runs (150 to 180 atoms): 69 to 443 s each on 16 vCPUs (AMD EPYC, AMD EPYC 9755).", "HSE06-D3(BJ) single point in our DFT code, with a search for lower electronic states, 2 runs (150 to 165 atoms): 28 to 29 s each on one H200.", "ωB97M-V single point in our DFT code, with a search for lower electronic states, 2 runs (150 to 180 atoms): 61 to 110 s each on one H100.", "anneals by molecular dynamics, and relaxations with a learned potential, and not DFT, 2 runs (165 to 180 atoms): 94 to 143 s each on one shared H100.", "ωB97M-V single point in our DFT code, with a search for lower electronic states (165 atoms): 83 s on one H200.", "HSE06-D3(BJ) single point in our DFT code, with a search for lower electronic states (180 atoms): 37 s on one H100.", "search for a molecule's low forms with the learned potential OrbMol-v2 (15 atoms): 105 s on 8 vCPUs (AMD EPYC).", "r²SCAN+rVV10 relaxation of a molecule in our DFT code, with the learned potential OrbMol-v2 choosing the steps (15 atoms): 28 s on 16 vCPUs (AMD EPYC).", "r²SCAN+rVV10 single point of a molecule in our DFT code, with a search for lower electronic states (15 atoms): 48 s on 8 vCPUs (AMD EPYC).", "rev-vdW-DF2 single point of a molecule in our DFT code, with a search for lower electronic states (15 atoms): 30 s on 8 vCPUs (AMD EPYC).", "RPBE single point of a molecule in our DFT code, with a search for lower electronic states (15 atoms): 18 s on 8 vCPUs (AMD EPYC).", "HSE06-D3(BJ) single point of a molecule in our DFT code, with a search for lower electronic states (15 atoms): 13 s on one H200.", "ωB97M-V single point of a molecule in our DFT code, with a search for lower electronic states (15 atoms): 21 s on one H200."]}